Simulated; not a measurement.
{"formula": "NaMgPuCl6", "space_group": "P-31c", "property": "electric field gradients and quadrupole couplings", "method": {"name": "r²SCAN+U (U = 1 eV on Pu)", "program": "dft", "known_error": "In our tests on 74 crystals, none a known magnet or with a U, 83 quadrupole couplings lay typically 10% from the measured ones, but small ones can be far off, and in four salts with nearly degenerate d orbitals Fe's Mössbauer splittings were mostly 1.6 to 3 times too large."}, "notes": ["The gradients are for atoms at rest. Vzz is the tensor's principal value of largest size. A coupling is the size of eQVzz/h, for the isotope's tabulated quadrupole moment Q (Stone, IAEA, INDC(NDS)-0833, 2021).", "Spin–orbit coupling is left out, which can move the gradients at and beside Pu. In our tests it moved some heavy elements' by next to nothing, and Bi's in Bi₂Se₃ by over half.", "The remaining notes are on the crystal's structure and ground state.", "With spin–orbit coupling a gap in r²SCAN+U is usually too narrow, so it needn't be nearer the real one than the gap without.", "r²SCAN+U can choose the wrong magnetic order, or give one to a crystal that really has none."], "caution": "Some of these results are doubtful; see the notes after them.", "structure": {"cell": {"a": 6.76, "c": 12.118}, "sites": [["Na", "2b", 0, 0, 0], ["Mg", "2c", "1/3", "2/3", 0.25], ["Pu", "2d", "2/3", "1/3", 0.25], ["Cl", "12i", 0.0254, 0.364, 0.1313]], "relaxed_in": "r²SCAN+U (U = 1 eV on Pu)", "starting_structure": "a calculated one from the Alexandria database"}, "values": {"sites": {"Na": {"Vzz_1e21_V_per_m2": -0.033, "asymmetry": 0.5, "isotope": "23Na", "quadrupole_coupling_size_MHz": 0.082, "highest_NQR_line_MHz": 0.043}, "Mg": {"Vzz_1e21_V_per_m2": -0.024, "asymmetry": 0.82, "isotope": "25Mg", "quadrupole_coupling_size_MHz": 0.114, "highest_NQR_line_MHz": 0.031}, "Pu": {"Vzz_1e21_V_per_m2": null}, "Cl": {"Vzz_1e21_V_per_m2": -5.62, "asymmetry": 0.16, "isotope": "35Cl", "quadrupole_coupling_size_MHz": 11.1, "highest_NQR_line_MHz": 5.57}}}, "ground_state": {"method": "r²SCAN+U", "program": "dft", "energy_above_hull_meV_per_atom": 24, "magnetic_order": "ferromagnetic", "kind_of_order_is_decided_in_this_method": false}, "notes_on_the_results": {"notes": ["In 10²¹ V/m², Vzz comes out as +17.9 (asymmetry 0.25) at Pu. That isn't given as a value, since the f shell may be partly filled, and this calculation can't be relied on for which of its orbitals are filled.", "By Löwdin's projections, Cl's p orbital along the axis of Vzz holds 1.90 electrons, and the two across it 1.84 each on average. These counts move charge from anions to cations, so they compare only between sites with like neighbours, and to about 0.03 electron. In our tests an imbalance of under 0.2 electron followed the gradient poorly.", "The gradients are those of the magnetic state, whose order, uneven filling of the orbitals or slight distortion can give a site a gradient or an asymmetry that the structure's symmetry forbids. Where it makes a site's atoms differ, the largest is given. Vzz runs from −5.62 to −5.17 at Cl. An NQR line leaves out the hyperfine field of that order, which would split it.", "Where the asymmetry is near 1, Vzz's sign and axis say little.", "The remaining notes are on the crystal's structure and ground state.", "The ground state's moments on plutonium are the spins alone, without the orbital moments that spin–orbit coupling brings. The real moments on plutonium, and their order, may be quite different, or they may vanish.", "The magnetic order is undecided, since the lowest states are too close to rank with confidence.", "An order of the f orbitals strains the crystal by up to 0.3%, which is averaged out in the structure that is given.", "The electrons with a U may settle in several states, and this is the lowest that a search found in this cell."]}, "run_times": {"this_property": ["r²SCAN+U single point with electric field gradients (18 atoms, 96 k-points, spin-polarised): 87 s on 16 vCPUs (Intel Xeon).", "r²SCAN+U single point (18 atoms, 96 k-points, spin-polarised): 1.9 min on 16 vCPUs (Intel Xeon).", "Together these used 54 vCPU-minutes."]}}